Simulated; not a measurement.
{"formula": "Pd8TeSe2", "space_group": "C2/m", "property": "relaxed structure and formation energy", "method": {"name": "r²SCAN", "program": "dft", "known_error": "On compounds other than oxides and halides in our tests, it missed measured formation enthalpies by 0.06 eV per atom and volumes by 1.6% on average. Its competing phases and elements may have used any of our builds. Put on one zero, their energies agreed within 0.13 meV per atom in nine of ten, but about one magnetic run in fifty ended in another state."}, "notes": ["A learned potential took the relaxation's first steps, and DFT finished it. No distortion of lower symmetry was looked for, except any that an order of spins or orbitals brings, so the crystal may be unstable against one.", "The values with spin–orbit coupling rest on a further run, with no atom moved. All the others leave it out.", "The hull is built from a list of measured and predicted phases of these elements, in the same method. Most of those were relaxed by a learned potential and then loosely by DFT, which in a few left the potential's cell as it was.", "In our tests the cohesive energies of 22 transition metals missed by 0.4 eV per atom on average, and a compound carries its elements' errors in proportion.", "The states at the Fermi level are averaged over about 0.1 eV.", "A label such as Pd1 counts that element's sites, in the structure's order.", "Our list of phases has no other structure of this formula, so none was compared."], "structure": {"cell": {"a": 7.756, "b": 10.897, "c": 4.488, "beta": 103.21}, "sites": [["Pd", "4g", 0, 0.2482, 0], ["Pd", "4i", 0.3479, 0, 0.1017], ["Pd", "8j", 0.1863, 0.1312, 0.573], ["Te", "2a", 0, 0, 0], ["Se", "4h", 0, 0.3412, 0.5]], "relaxed_in": "r²SCAN", "before_relaxation": {"source": "a calculated one from the Alexandria database", "space_group": "C2/m", "cell": {"a": 7.831, "b": 10.941, "c": 4.526, "beta": 102.61}, "sites": [["Pd", "4g", 0, 0.2489, 0], ["Pd", "4i", 0.3464, 0, 0.1015], ["Pd", "8j", 0.1857, 0.1317, 0.5713], ["Te", "2a", 0, 0, 0], ["Se", "4h", 0, 0.3426, 0.5]]}}, "values": {"formation_energy_eV_per_atom": -0.181, "energy_above_hull_meV_per_atom": 81, "cohesive_energy_eV_per_atom": 3.83, "band_gap_eV": 0.0, "states_at_fermi_level_per_eV_per_atom": 0.54, "unenhanced_sommerfeld_coefficient_mJ_per_K2_per_mol_of_atoms": 1.28, "density_g_per_cm3": 10.22, "volume_Å3_per_atom": 16.79, "magnetic_order": "none", "formation_energy_with_spin_orbit_eV_per_atom": -0.173, "band_gap_with_spin_orbit_eV": 0.0, "states_at_fermi_level_with_spin_orbit_per_eV_per_atom": 0.54, "dimensions_of_bonding": 3, "is_polar": false, "nearest_neighbours_Å": {"Pd–Se": 2.46, "Pd–Te": 2.63}, "neighbours": {"Pd1": "2 Se at 2.46 Å, 1 Te at 2.70 Å and 8 Pd (4 at 2.94, 2 at 3.03 and 2 at 3.06 Å)", "Pd2": "2 Se at 2.57 Å, 1 Te at 2.63 Å and 7 Pd at 2.72 to 3.06 Å", "Pd3": "2 Se at 2.55 and 2.69 Å, 8 Pd at 2.81 to 3.05 Å and 2 Te at 3.01 Å", "Te": "12 Pd (2 at 2.63, 2 at 2.70 and 8 at 3.01 Å)", "Se": "8 Pd at 2.46 to 2.69 Å"}, "lowest_mixture_of_other_formulas": [{"formula": "Pd5Te", "space_group": "C2/m", "share_of_atoms": 0.545, "formation_energy_eV_per_atom": -0.208, "structure_is_by_analogy": true}, {"formula": "Pd7Se4", "space_group": "P2_12_12", "share_of_atoms": 0.297, "formation_energy_eV_per_atom": -0.302, "structure_is_from": "the Materials Project"}, {"formula": "Pd17Se15", "space_group": "Pm-3m", "share_of_atoms": 0.157, "formation_energy_eV_per_atom": -0.375, "structure_is_from": "the Materials Project"}], "energy_above_that_mixture_meV_per_atom": 81}, "notes_on_the_results": {"notes": ["Through its 1 Te and 2 Se, Pd1 shares edges with 4 Pd, and corners with 17 Pd (Pd–Se/Te–Pd 74 to 180°). Through its 1 Te and 2 Se, Pd2 shares edges with 3 Pd, and corners with 19 Pd (Pd–Te/Se–Pd 59 to 180°). Through its 2 Te and 2 Se, Pd3 shares a face with 1 Pd, edges with 6 Pd, and corners with 21 Pd (Pd–Te/Se–Pd 59 to 180°).", "The formation energy is relative to fcc Pd (ferromagnetic in r²SCAN, unlike the real metal; the moments lower that metal by about 10 meV per Pd atom), trigonal Te and trigonal Se.", "No lower state came from starting with parallel spins."]}, "run_times": {"relaxation_and_ground_state": ["The learned potential PET-MAD, first guess at the structure, which DFT may not use (11 atoms): 10 s on 4 vCPUs (Intel Xeon).", "r²SCAN single point, 2 runs (11 atoms): 22 s (54 k-points, spin-polarised) and 28 s (200 k-points, light settings) on 4 vCPUs (Intel Xeon).", "r²SCAN single point, 3 runs (11 atoms): from 13 s (200 k-points, spin-polarised, light settings) to 25 s (540 k-points) on 16 vCPUs (Intel Xeon), summing to 54 s.", "r²SCAN relaxation, 2 runs (11 atoms): 28 s (200 k-points, 6 steps) and 41 s (540 k-points, 4 steps) on 16 vCPUs (Intel Xeon).", "r²SCAN single point with band energies (11 atoms, 240 k-points, bands at 382 k-points): 43 s on 16 vCPUs (Intel Xeon).", "r²SCAN single point with density of states (11 atoms, 135 k-points, 1,080-point k-mesh for the density of states): 25 s on 16 vCPUs (Intel Xeon).", "r²SCAN+SOC single point with density of states (11 atoms, 135 k-points, 1,080-point k-mesh for the density of states): 2.4 min on 16 vCPUs (Intel Xeon).", "Together these used 93 vCPU-minutes."]}}